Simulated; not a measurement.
{"formula": "MnPt5", "space_group": "Cmmm", "property": "Bader charges", "method": {"name": "r²SCAN, with Bader's analysis of the density", "program": "our DFT code", "known_error": "In our tests on over 100 crystals, our DFT code's and VASP's mean charges of an element differed by 0.01 e in the median, and by about 0.3 e at most, in perchlorates, where our DFT code's match a calculation with all the electrons."}, "notes": ["Sites are numbered by element in the order of the structure's list, and are given only where an element's atoms differ by 0.05 e or more.", "A Bader charge is not an oxidation state: in a salt it's usually smaller, and in an alloy it also counts how the atoms share the space.", "Our own script averages the atoms' charges, and gives any maximum of the density on a bond between two like atoms of a non-metal or metalloid to those atoms.", "Electrons between the atoms, as in an electride, count as an atom's unless the density has a maximum there.", "The values leave out spin–orbit coupling.", "The remaining notes are on the crystal's structure and ground state.", "r²SCAN can give a metal moments that are too large, or that the real one lacks, and can choose the wrong order."], "values": {"mean_charges_e": {"Mn": 1.13, "Pt": -0.23}, "charges_of_unlike_sites_e": {"Pt1": -0.3, "Pt2": -0.21, "Pt3": -0.21}, "mean_basin_volumes_Å3": {"Mn": 9.4, "Pt": 16.2}}, "structure": {"cell": {"a": 3.907, "b": 11.85, "c": 3.913}, "sites": [["Mn", "2a", 0, 0, 0], ["Pt", "2c", 0.5, 0, 0.5], ["Pt", "4i", 0, 0.3394, 0], ["Pt", "4j", 0, 0.1672, 0.5]], "relaxed_in": "r²SCAN", "starting_structure": "a calculated one from the Alexandria database"}, "ground_state": {"method": "r²SCAN", "program": "our DFT code", "energy_above_hull_meV_per_atom": 0, "magnetic_order": "ferromagnetic"}, "run_times": {"this_property": ["Our DFT code, r²SCAN single point with Bader charges (6 atoms, 1,080 k-points, spin-polarised): 28 s on 16 vCPUs (AMD EPYC)."]}}